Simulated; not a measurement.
{"formula": "Rb3Sc(BO3)2", "space_group": "P-3m1", "property": "relaxed structure and formation energy", "method": {"name": "r²SCAN", "program": "dft", "known_error": "On oxides and halides in our tests, it missed measured formation enthalpies by 0.07 eV per atom and volumes by 1% on average. Its competing phases and elements may have used any of our builds. Put on one zero, their energies agreed within 0.13 meV per atom in nine of ten, but about one magnetic run in fifty ended in another state."}, "notes": ["A learned potential took the relaxation's first steps, and DFT finished it. No distortion of lower symmetry was looked for, except any that an order of spins or orbitals brings, so the crystal may be unstable against one.", "The hull is built from a list of measured and predicted phases of these elements, in the same method. Most of those were relaxed by a learned potential and then loosely by DFT, which in a few left the potential's cell as it was.", "In our tests the cohesive energies of 22 transition metals missed by 0.4 eV per atom on average, and a compound carries its elements' errors in proportion.", "A label such as Rb1 counts that element's sites, in the structure's order.", "The formation energy is relative to bcc Rb, hcp Sc (ferromagnetic in r²SCAN, unlike the real metal; the moments lower that metal by about 40 meV per Sc atom), α-rhombohedral B and O₂ molecules.", "Our list of phases has no other structure of this formula, so none was compared.", "The gap in r²SCAN is typically 20 to 30% too narrow, by our tests."], "values": {"formation_energy_eV_per_atom": -2.609, "energy_above_hull_meV_per_atom": 12, "cohesive_energy_eV_per_atom": 5.58, "band_gap_eV": 3.18, "gap_is_direct": true, "least_direct_gap_eV": 3.18, "density_g_per_cm3": 3.89, "volume_Å3_per_atom": 14.89, "magnetic_order": "none", "dimensions_of_bonding": 3, "is_polar": false, "nearest_neighbours_Å": {"B–O": 1.39, "Sc–O": 2.15, "Rb–O": 2.79}, "neighbours": {"Rb1": "6 O at 2.85 Å", "Rb2": "9 O (6 at 2.79 and 3 at 3.36 Å)", "Sc": "6 O at 2.15 Å [ScO₆ octahedron]", "B": "3 O at 1.39 Å", "O": "1 B at 1.39 Å, 1 Sc at 2.15 Å (B–O–Sc 144°) and 4 Rb (2 at 2.79, 1 at 2.85 and 1 at 3.36 Å)"}, "shortest_distances_of_other_pairs_Å": {"Rb–B": 3.05, "Rb–Sc": 3.48, "Rb–Rb": 3.55}, "lowest_mixture_of_other_formulas": [{"formula": "Rb4B2O5", "space_group": "C2/c", "share_of_atoms": 0.458, "formation_energy_eV_per_atom": -2.189, "structure_is_by_analogy": true}, {"formula": "RbBO2", "space_group": "R-3c", "share_of_atoms": 0.333, "formation_energy_eV_per_atom": -2.44, "structure_is_from": "the Materials Project"}, {"formula": "Sc2O3", "space_group": "Ia-3", "share_of_atoms": 0.208, "formation_energy_eV_per_atom": -3.857, "structure_is_from": "the Materials Project"}], "energy_above_that_mixture_meV_per_atom": 12}, "structure": {"cell": {"a": 5.445, "c": 6.961}, "sites": [["Rb", "1a", 0, 0, 0], ["Rb", "2d", "1/3", "2/3", 0.2371], ["Sc", "1b", 0, 0, 0.5], ["B", "2d", "1/3", "2/3", 0.6751], ["O", "6i", 0.1861, 0.8139, 0.6773]], "relaxed_in": "r²SCAN", "before_relaxation": {"source": "a calculated one from the Alexandria database", "space_group": "P-3m1", "cell": {"a": 5.5, "c": 7.093}, "sites": [["Rb", "1a", 0, 0, 0], ["Rb", "2d", "1/3", "2/3", 0.2435], ["Sc", "1b", 0, 0, 0.5], ["B", "2d", "1/3", "2/3", 0.6743], ["O", "6i", 0.1863, 0.8137, 0.6761]]}}, "notes_on_the_results": {"notes": ["Through its 6 O, Sc shares corners with 6 B. Through its 3 O, B shares corners with 3 Sc. That count leaves out Rb.", "No moments survive from a start with parallel spins.", "The band gap is direct, at Γ."]}, "run_times": {"relaxation_and_ground_state": ["The learned potential PET-MAD, first guess at the structure, which DFT may not use (12 atoms): 9 s on 4 vCPUs (Intel Xeon).", "r²SCAN single point, 2 runs (12 atoms): 13 s (72 k-points, spin-polarised) and 14 s (288 k-points) on 4 vCPUs (Intel Xeon).", "r²SCAN relaxation (12 atoms, 72 k-points, 6 steps): 13 s on 4 vCPUs (Intel Xeon).", "r²SCAN single point with band energies, 2 runs (12 atoms, 72 k-points): 8 s (bands at 7 k-points) and 10 s (bands at 38 k-points) on 4 vCPUs (Intel Xeon).", "Together these used 4.5 vCPU-minutes."]}}